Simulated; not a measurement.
{"material": "amorphous La₅₅Si₃₆Ba₉ oxide", "family": "amorphous high-κ oxides", "design": {"base": "La", "second": "Si", "second_percent": 36, "third": "Ba", "third_percent": 9, "fourth": null, "fourth_percent": 0, "nitrogen": 0}, "nominal_atomic_percent": {"Ba": 3.42, "La": 20.87, "O": 62.05, "Si": 13.66}, "method": "One cell of this glass, which learned potentials quenched from the melt and DFT then relaxed. One cell's values scatter about the glass's. Springs kept the hot anions from pairing. So fast a quench leaves more disorder than a real glass has, and the composition may really crystallise or unmix. VASP then calculated the cells in r²SCAN+rVV10 at one k-point, without spin. A cell counts as relaxed if no force is over 0.15 eV/Å. A learned potential proposes how the ions follow a strain or a field, and directions in which it slides are pinned. That can leave one cell's modulus a fifth too high. The moduli are Voigt's averages, an upper bound. Neighbours are counted within 1.32 times the cation's usual distance to its three nearest anions, and their means are over the cations. The mean bond length averages each kind of bond's median. The formation energy is from the elements' crystals and molecules, whose runs had their own cutoff and k-meshes, with no correction. The electrons' responses are plain r²SCAN's. The spectrum is of independent electrons on a finer mesh, with the empty bands raised by HSE06's shift. Tauc's line is fitted where α is 30,000 to 200,000 per cm, and no gap is given where it ends well below the cells' lowest transitions. The index is at 633 nm, from ε∞ in a finite field, with that spectrum's dispersion.", "check_against_measurements": {"summary": "Against measurements on dense films and bulk glasses of oxides and oxynitrides, this method's mean error, and its root-mean-square error in a change, were: density 1% low and 5% (45 cases); Young's modulus 18% low and 21% (29 cases); index 1% high and 3% (34 cases); dielectric constant κ 3% low and 37% (76 cases); Tauc gap 13% low and 23% (31 cases, and 1 with no value). Over amorphous materials of all sorts, they were 1% high and 2% for 50 bond lengths, and 1% high and 13% for 53 coordination numbers. No formation energy or thermal conductivity was compared.", "properties": {"density": {"bar": "met", "least_change_taken_as_resolved": "12%"}, "Young's modulus": {"bar": "missed, with an error in a change of 21% (23% among films), against a bar of 11% and 64% for predicting no change", "least_change_taken_as_resolved": "26%"}, "refractive index": {"bar": "missed, with an error in a change of 4.1% among films, against a bar of 3.5% and 19% for predicting no change", "least_change_taken_as_resolved": "7%"}, "dielectric constant κ": {"bar": "missed, with an error in a change of 37% (45% among films), against a bar of 15% and 90% for predicting no change", "least_change_taken_as_resolved": "57%"}, "Tauc gap": {"bar": "missed, with an error in a change of 23%, against a bar of 9% and 39% for predicting no change", "least_change_taken_as_resolved": "26%"}, "mean bond length": {"bar": "missed, with an error in a change of 2.7% among films, against a bar of 2% and 22% for predicting no change", "least_change_taken_as_resolved": "4%"}, "mean coordination number": {"bar": "missed, with an error in a change of 13% (15% among films), against a bar of 10% and 69% for predicting no change", "least_change_taken_as_resolved": "17%"}}}, "known_limit": "In the comparison with measurements, five of nine films with much La or Zr had a calculated κ of 1.6 to 1.8 times the measured one, though two of LaLuO₃ had a third too little. So a rise in κ that comes from adding either may not be real.", "atoms_in_the_cell": {"Ba": 3, "La": 22, "O": 64, "Si": 14}, "density_g_per_cm3": 5.174, "youngs_modulus_gpa": 68.869, "mean_coordination": 6.103, "mean_bond_length_angstrom": 2.34, "formation_energy_ev_per_atom": -3.501, "static_dielectric_constant": 18.179, "refractive_index": 1.877, "tauc_gap_ev": 5.836, "bulk_modulus_gpa": 65.669, "shear_modulus_gpa": 25.984, "electronic_dielectric_constant": 3.443, "hse06_gap_between_levels_at_gamma_ev": 5.424, "failures": [], "structure_from_the_learned_potential": {"cubic_cell_side_angstrom": 11.637, "positions_angstrom": {"Ba": [[1.222, 5.405, 1.947], [0.178, 1.277, 8.005], [8.757, 7.411, 3.488]], "La": [[10.807, 4.934, 5.39], [1.026, 4.862, 8.839], [8.288, 1.507, 5.428], [1.145, 9.294, 3.899], [4.638, 4.308, 7.461], [3.934, 11.387, 6.123], [7.302, 11.148, 2.504], [1.436, 1.714, 4.16], [6.443, 2.569, 0.089], [2.838, 7.625, 7.134], [5.646, 10.058, 9.542], [4.704, 7.48, 4.161], [0.615, 11.506, 0.628], [8.809, 4.239, 8.915], [5.003, 2.867, 3.653], [3.441, 1.547, 9.661], [11.512, 8.833, 9.933], [8.821, 0.039, 10.682], [7.734, 7.48, 11.153], [3.329, 8.682, 0.836], [9.107, 3.611, 2.376], [7.227, 7.27, 7.15]], "O": [[6.837, 8.805, 4.937], [10.885, 3.966, 7.551], [3.455, 11.039, 8.383], [3.614, 10.538, 10.804], [1.17, 4.183, 4.454], [3.835, 0.667, 3.894], [0.121, 11.55, 3.173], [7.104, 0.453, 0.493], [6.51, 11.455, 5.337], [5.498, 6.963, 2.011], [10.372, 5.305, 3.178], [4.929, 6.717, 6.696], [3.546, 5.417, 4.232], [1.238, 11.204, 9.738], [10.398, 2.003, 3.941], [10.363, 10.195, 0.027], [4.986, 10.274, 2.425], [10.151, 7.674, 11.619], [7.44, 4.962, 7.092], [4.14, 3.013, 11.456], [2.558, 7.897, 2.88], [9.663, 7.014, 6.243], [6.307, 3.351, 9.301], [5.847, 4.154, 1.932], [4.337, 1.096, 1.464], [5.046, 7.852, 10.461], [3.314, 3.139, 5.479], [7.182, 1.877, 3.198], [6.261, 0.785, 9.674], [8.295, 9.907, 6.816], [1.764, 0.494, 5.932], [8.196, 6.452, 9.177], [8.85, 3.034, 11.287], [2.089, 1.592, 0.067], [5.078, 1.795, 7.608], [7.909, 1.898, 7.852], [9.731, 0.701, 1.655], [10.978, 4.17, 10.276], [0.108, 7.176, 8.002], [10.886, 9.368, 6.628], [6.928, 6.008, 4.771], [5.778, 9.69, 7.172], [10.873, 1.497, 10.645], [2.307, 5.277, 6.644], [3.86, 5.709, 9.233], [10.023, 0.273, 6.538], [3.098, 6.418, 0.024], [1.243, 9.239, 0.067], [11.096, 3.294, 1.124], [6.143, 3.49, 5.541], [2.259, 8.797, 9.105], [0.511, 7.424, 5.436], [5.69, 5.576, 11.381], [7.679, 9.585, 10.191], [7.777, 5.757, 1.362], [2.306, 3.046, 8.565], [9.143, 11.305, 3.993], [3.181, 9.149, 5.453], [10.074, 10.552, 8.781], [8.644, 3.939, 4.945], [10.947, 8.764, 2.369], [2.756, 3.032, 2.27], [2.464, 10.867, 2.164], [8.467, 9.066, 1.468]], "Si": [[9.794, 10.478, 7.194], [10.245, 0.531, 3.174], [2.567, 10.312, 9.565], [6.435, 1.911, 8.506], [11.073, 7.739, 6.612], [4.362, 6.342, 10.648], [2.575, 4.561, 5.184], [6.145, 5.636, 1.37], [3.239, 2.276, 0.946], [10.049, 8.929, 1.043], [7.286, 4.629, 5.502], [3.918, 11.469, 2.489], [6.857, 10.031, 5.988], [10.542, 2.957, 11.286]]}}, "structure_relaxed_by_dft": {"cubic_cell_side_angstrom": 11.617, "positions_angstrom": {"Ba": [[1.238, 5.437, 1.998], [0.178, 1.265, 8.001], [8.743, 7.419, 3.496]], "La": [[10.793, 4.939, 5.382], [1.053, 4.843, 8.811], [8.278, 1.512, 5.421], [1.15, 9.295, 3.915], [4.651, 4.299, 7.449], [3.928, 11.392, 6.126], [7.281, 11.134, 2.507], [1.425, 1.712, 4.141], [6.424, 2.567, 0.088], [2.863, 7.617, 7.141], [5.617, 10.047, 9.529], [4.709, 7.466, 4.166], [0.602, 11.491, 0.619], [8.824, 4.246, 8.884], [4.989, 2.855, 3.651], [3.463, 1.541, 9.657], [11.465, 8.808, 9.903], [8.803, 0.038, 10.678], [7.714, 7.47, 11.15], [3.317, 8.662, 0.84], [9.096, 3.621, 2.378], [7.237, 7.273, 7.163]], "O": [[6.81, 8.803, 4.904], [10.879, 3.947, 7.517], [3.431, 11.016, 8.378], [3.599, 10.532, 10.803], [1.171, 4.174, 4.449], [3.836, 0.648, 3.886], [0.12, 11.538, 3.154], [7.076, 0.458, 0.497], [6.499, 11.454, 5.344], [5.489, 6.964, 2.0], [10.353, 5.319, 3.183], [4.939, 6.706, 6.705], [3.576, 5.379, 4.235], [1.205, 11.176, 9.734], [10.366, 2.001, 3.931], [10.345, 10.17, 0.023], [4.975, 10.243, 2.398], [10.13, 7.654, 11.606], [7.428, 4.961, 7.08], [4.124, 3.035, 11.436], [2.554, 7.886, 2.882], [9.637, 7.013, 6.241], [6.268, 3.355, 9.279], [5.832, 4.145, 1.937], [4.329, 1.108, 1.457], [5.041, 7.834, 10.424], [3.301, 3.098, 5.476], [7.17, 1.871, 3.192], [6.274, 0.786, 9.668], [8.291, 9.871, 6.783], [1.745, 0.452, 5.888], [8.19, 6.456, 9.164], [8.824, 3.036, 11.247], [2.074, 1.604, 0.062], [5.088, 1.764, 7.582], [7.927, 1.918, 7.852], [9.697, 0.691, 1.639], [10.977, 4.16, 10.248], [0.115, 7.153, 7.987], [10.894, 9.358, 6.618], [6.909, 6.001, 4.737], [5.774, 9.666, 7.172], [10.845, 1.489, 10.62], [2.312, 5.267, 6.634], [3.839, 5.691, 9.213], [10.008, 0.28, 6.519], [3.086, 6.402, 0.025], [1.243, 9.215, 0.046], [11.072, 3.282, 1.124], [6.131, 3.485, 5.529], [2.248, 8.769, 9.1], [0.51, 7.4, 5.408], [5.682, 5.564, 11.36], [7.643, 9.557, 10.172], [7.769, 5.745, 1.371], [2.337, 3.029, 8.538], [9.121, 11.27, 3.985], [3.193, 9.136, 5.455], [10.042, 10.521, 8.764], [8.635, 3.936, 4.938], [10.936, 8.766, 2.381], [2.742, 3.034, 2.282], [2.446, 10.859, 2.144], [8.445, 9.062, 1.47]], "Si": [[9.782, 10.46, 7.169], [10.218, 0.527, 3.161], [2.541, 10.287, 9.569], [6.441, 1.909, 8.492], [11.064, 7.725, 6.596], [4.349, 6.325, 10.624], [2.582, 4.536, 5.181], [6.134, 5.625, 1.37], [3.223, 2.291, 0.945], [10.035, 8.913, 1.05], [7.271, 4.63, 5.486], [3.909, 11.446, 2.471], [6.843, 10.015, 5.974], [10.519, 2.953, 11.263]]}}, "run_times": ["melt and quench on the learned potential PET-MAD-S 1.6 (with VASP's single points, to correct its pressure), 6 runs (97 to 103 atoms): 4,680 to 7,318 s each on 4 vCPUs (AMD EPYC).", "r²SCAN+rVV10 relaxation in VASP, 6 runs (97 to 103 atoms): 533 to 2,693 s each on 16 vCPUs (AMD EPYC, Intel Xeon).", "r²SCAN response to a field in VASP, 4 runs (97 to 103 atoms): 1,653 to 3,620 s each on 16 vCPUs (AMD EPYC, Intel Xeon).", "r²SCAN+rVV10 force constants in VASP, 4 runs (97 to 103 atoms): 641 to 1,966 s each on 16 vCPUs (AMD EPYC, Intel Xeon).", "r²SCAN+rVV10 elastic constants in VASP, 6 runs (97 to 103 atoms): 1,445 to 2,737 s each on 16 vCPUs (AMD EPYC, Intel Xeon).", "HSE06 levels in VASP, 4 runs (97 to 103 atoms): 301 to 484 s each on 16 vCPUs (AMD EPYC, Intel Xeon).", "r²SCAN optical spectrum in VASP, 4 runs (97 to 103 atoms): 998 to 1,729 s each on 16 vCPUs (AMD EPYC, Intel Xeon)."]}